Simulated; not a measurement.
{"formula": "Mg2Pd5SnSi2", "space_group": "P4/mbm", "property": "orbital make-up of the electronic states", "method": {"name": "r²SCAN, with Löwdin's projections of the states", "program": "our DFT code", "known_error": "In our tests on 61 crystals, our DFT code and VASP agreed within 0.05 eV on a centre and 1 point on a share nine times in ten, but another choice of orbitals often changes a share by 10 to 60% of itself, and typically moves a centre by 0.1 eV, or by 0.3 for an early metal's d and 0.7 for a metal's p."}, "notes": ["Our DFT code projects the states on free atoms' orbitals, made orthogonal by Löwdin's method, and our own script averages over energy, so counts and shares are approximate.", "A shell's centre is the mean energy of the middle 80% of its filled states, over all its element's atoms, and its marks are the means around their 10% and 90% points. Its count includes its share of the bonds, so a formally empty shell has one too.", "Energies are from the Fermi level, and states are counted down to −12 eV, or −17 for Sn 5s, Sn 5p and Si 3p. A shell may have gaps between its marks, so its centre is a mean and needn't be a level. Weight in a distant band can pull a mark far out, and the centre too.", "Densities of states are of both spins, and are converged to about 5%, except beside narrow peaks and in dips. Those at the Fermi level are averaged over about 0.1 eV, so beside a steep edge they take in its tail.", "The rest of the states lies in shells that aren't named, such as most elements' outer s, or in no orbital, as between the atoms. Most metals' empty p shells aren't projected on, so their neighbours' counts and shares take in part of that weight.", "These states are calculated without spin–orbit coupling, which would split Sn 5p."], "structure": {"cell": {"a": 9.661, "c": 3.496}, "sites": [["Mg", "4g", 0.1717, 0.6717, 0], ["Pd", "2c", 0, 0.5, 0.5], ["Pd", "8j", 0.0752, 0.2104, 0.5], ["Sn", "2a", 0, 0, 0], ["Si", "4g", 0.3742, 0.8742, 0]], "relaxed_in": "r²SCAN", "starting_structure": "a calculated one from the Alexandria database"}, "values": {"filled_shells": {"Pd 4d": {"electrons_per_atom": 9.4, "centre_eV": -3.85, "lower_mark_eV": -5.8, "upper_mark_eV": -2.2}, "Sn 5s": {"electrons_per_atom": 1.4, "centre_eV": -8.19, "lower_mark_eV": -9.9, "upper_mark_eV": -2.9}, "Sn 5p": {"electrons_per_atom": 2.9, "centre_eV": -3.59, "lower_mark_eV": -6.6, "upper_mark_eV": -0.7}, "Si 3p": {"electrons_per_atom": 3.1, "centre_eV": -4.42, "lower_mark_eV": -6.7, "upper_mark_eV": -0.6}}, "states_at_the_fermi_level_per_eV_per_atom": 0.3, "mean_states_per_eV_per_atom_in_ranges_from_the_fermi_level": {"−1.5 to 0 eV": 0.35, "−0.3 to 0 eV": 0.34, "0 to 0.3 eV": 0.29, "0 to 1.5 eV": 0.3}, "shares_at_the_fermi_level_percent": {"Pd 4d": 31, "Si 3p": 29, "Sn 5p": 13, "Sn 5s": 2, "the rest": 26}, "states_at_the_fermi_level_per_eV_per_atom_of_its_element": {"Pd 4d": 0.19, "Sn 5s": 0.069, "Sn 5p": 0.39, "Si 3p": 0.43}}, "ground_state": {"method": "r²SCAN", "program": "our DFT code", "energy_above_hull_meV_per_atom": 69, "magnetic_order": "none"}, "notes_on_the_results": {"notes": ["Within 1.5 eV of the Fermi level the density of states, per eV and atom and averaged over about 0.1 eV, is highest (0.53) at −0.55 eV. It stays above half of that from −1.13 to +0.42 eV. Within 1.5 eV of the Fermi level it is lowest (0.17) at +0.65 eV."]}, "run_times": {"this_property": ["Our DFT code, r²SCAN single point with density of states (20 atoms, 160 k-points, 931-point k-mesh for the density of states): 23 s on 16 vCPUs (AMD EPYC)."]}}